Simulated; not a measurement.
{"formula": "FeSbO2F2", "space_group": "C2/c", "property": "pair of antisites", "of": {"defect": "Fe and Sb on each other's sites", "charge": 0}, "method": {"name": "r²SCAN+U (U = 2.5 eV on Fe) supercell, relaxed in a fixed cell", "program": "dft", "known_error": "It wasn't checked against measurement; in our tests larger cells changed it by up to 0.52 eV, and may change it by more where the two atoms aren't neighbours or leave their sites."}, "notes": ["Two nearby atoms of unlike elements, from among Fe and Sb, were exchanged in an antiferromagnetic supercell of 96 atoms that repeats every 11.0 Å, and all atoms were relaxed in the fixed cell.", "Only the neutral defect was calculated, though in a crystal with a gap a charged one may cost less.", "The values leave out spin–orbit coupling.", "The remaining notes are on the crystal's structure and ground state.", "In our tests on oxides, the gap in r²SCAN with a U missed measured ones by 0.5 eV on average, and was about as often too wide as too narrow.", "r²SCAN+U can choose the wrong magnetic order, or give one to a crystal that really has none."], "caution": "Some of these results are doubtful; see the notes after them.", "structure": {"cell": {"a": 11.918, "b": 4.987, "c": 5.514, "beta": 103.85}, "sites": [["Fe", "4c", 0.25, 0.25, 0], ["Sb", "4e", 0, 0.1835, 0.25], ["O", "8f", 0.0979, 0.0886, 0.9706], ["F", "8f", 0.1975, 0.4507, 0.6809]], "relaxed_in": "r²SCAN+U (U = 2.5 eV on Fe)", "starting_structure": "a measured one from the Crystallography Open Database"}, "values": {"energy_to_exchange_two_nearby_atoms_eV": 2.48}, "ground_state": {"method": "r²SCAN+U", "program": "dft", "energy_above_hull_meV_per_atom": 0, "magnetic_order": "antiferromagnetic"}, "notes_on_the_results": {"notes": ["The cheapest pair is Fe–Sb (3.67 Å), whose exchange takes 2.48 eV.", "The mean distance to the atoms that were nearest to each site goes from 1.97 to 1.93 Å with Sb on Fe's site (2 O and 4 F) and from 2.10 to 2.02 Å with Fe on Sb's site (4 O).", "The exchanged atoms' moments: Fe +3.4 μB, against +4.0 on its own site. Each is counted in a sphere whose size follows the atom's shortest bond, so part of a change can come from that. The crystal's gap in r²SCAN+U is 1.59 eV, and the swap leaves 1.0 electrons in it, about 0.5 eV above the valence band, and 1.0 electrons in it, about 0.9 eV above the valence band.", "With a U, electrons can settle in several states. Those beside the swap weren't fully searched, and no start moved an electron between atoms, so a lower state may have been missed.", "A learned potential (PET-OMat) gave DFT its first guesses, and found no other low minimum by pushing the atoms around this pair, leaving aside any in which it goes back. Also relaxed: Fe–Sb (3.59 Å), 0.07 eV higher; Fe–Sb (4.10 Å), 0.38 eV higher."]}, "run_times": {"this_property": ["The learned potential PET-OMat, relaxations of a supercell with an antisite pair (96 atoms, 3 defect positions): 64 s on 16 vCPUs (AMD EPYC).", "r²SCAN+U relaxation in a fixed cell, 4 runs (96 atoms, 6 k-points, spin-polarised): from 73 s (6 steps) to 9.9 min (9 steps) on 16 vCPUs, summing to 21 min.", "r²SCAN+U single point, 6 runs (spin-polarised): from 12 s (24 atoms, 72 k-points) to 5.8 min (96 atoms, 18 k-points) on 16 vCPUs (Intel Xeon), summing to 17 min.", "r²SCAN+U single point (24 atoms, 24 k-points, spin-polarised): 29 s on 4 vCPUs (Intel Xeon).", "Together these used 10 vCPU-hours.", "Its runs, timed or not, include those on the perfect crystal."]}}